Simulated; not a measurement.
{"formula": "Ga2Se3", "space_group": "Imm2", "property": "electronic permittivity and Born charges", "method": {"name": "HSE06 perturbation theory, with the ions held, on the structure from r²SCAN+rVV10", "program": "dft", "known_error": "In our tests of HSE06 on 19 crystals without moments, the electronic permittivity was typically 2% from the measured one, and at worst 35% too low."}, "notes": ["Those differ slightly, which adds to the error of any difference between the runs, and can by itself fail a check.", "The indices and the reflectance, at normal incidence, hold well below the gap and above the vibrations, and the polarisability is by Clausius and Mossotti's relation. A single permittivity is a mean over directions, and the single index and the reflectance follow from the mean electronic permittivity. The principal indices are listed lowest first, and the birefringence is their spread.", "Tensors have x along a and y in the plane of a and b, and a Born tensor is that of the atom at its site's listed position, with a row for each direction of the field. An element's sites are numbered in the structure's order.", "The structure's stability wasn't tested in HSE06."], "caution": "Some of these results are doubtful; see the notes after them.", "values": {"electronic_permittivity": 6.66, "refractive_index": 2.58, "principal_refractive_indices": [2.557, 2.59, 2.595], "birefringence": 0.037, "reflectance_below_the_gap": 0.195, "electronic_polarisability_Å3_per_formula_unit": 19.2, "electronic_permittivity_tensor": [[6.71, 0, 0], [0, 6.73, 0], [0, 0, 6.54]], "born_charges_e": [{"site": "Ga", "mean": 2.67, "tensor": [[2.81, 0, 0], [0, 2.75, -0.68], [0, 0.71, 2.45]]}, {"site": "Se1", "mean": -1.58, "tensor": [[-0.84, 0, 0], [0, -2.52, 0], [0, 0, -1.38]]}, {"site": "Se2", "mean": -1.88, "tensor": [[-2.39, 0, 0], [0, -1.48, -0.75], [0, -0.63, -1.76]]}]}, "measured": ["Measured on Ga2Se3 (phase not stated): electronic permittivity 8.9.", "Measured on Ga2Se3 (F-43m): refractive index 2.7 (Wemple-DiDomenico fit to the index from reflectance below the gap)."], "structure": {"cell": {"a": 3.834, "b": 11.57, "c": 5.556}, "sites": [["Ga", "4d", 0, 0.1599, 0], ["Se", "2a", 0, 0, 0.2563], ["Se", "4d", 0, 0.3412, 0.2237]], "relaxed_in": "r²SCAN+rVV10", "starting_structure": "a calculated one from the Materials Project"}, "ground_state": {"method": "r²SCAN+rVV10", "program": "dft", "energy_above_hull_meV_per_atom": 7, "magnetic_order": "none"}, "notes_on_the_results": {"notes": ["The field's k-mesh was a little too coarse. So HSE06's response is corrected by two thirds of the change that r²SCAN shows from that mesh to a converged one, since HSE06's electronic permittivity changed by about that share in our tests. Uncorrected, the mean electronic permittivity is 6.49.", "Where the gap without exact exchange is narrow or closed, as it is here, HSE06's electronic permittivity can be far off.", "The remaining notes are on the crystal's structure and ground state.", "The crystal lies 7 meV per atom above another structure of this formula, a measured one (COD 2020137) in space group Cc.", "At its size, the gap in r²SCAN+rVV10 is typically 20 to 40% too narrow, by our tests, and can be under half the real one."]}, "run_times": {"this_property": ["HSE06 single point (5 atoms, 64 k-points): 22 s on 16 vCPUs (AMD EPYC).", "HSE06 DFPT permittivity and Born charges with their ground state (5 atoms, 64 k-points): 11 min on 16 vCPUs (AMD EPYC).", "r²SCAN DFPT permittivity and Born charges with their ground state (5 atoms, 64 k-points): 2.1 min on 4 vCPUs (AMD EPYC).", "r²SCAN DFPT permittivity and Born charges with their ground state (5 atoms, 200 k-points, 1,372-point k-mesh for the density and further k-points of its own for the field's response): 61 s on 16 vCPUs (AMD EPYC).", "Together these used 3.5 vCPU-hours."]}}